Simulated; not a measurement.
{"formula": "NdSe2", "space_group": "P2_1/c", "property": "phonon spectrum", "method": {"name": "harmonic phonons by finite displacements in r²SCAN+rVV10", "program": "Our DFT code for the forces and phonopy 4.13 for the interpolation, with our own scripts for the force constants and sums", "known_error": "In our tests of r²SCAN on insulators without moments, the highest optical frequency at Γ, without any longitudinal shift, was typically 1.3% from the measured one (91 crystals) and the entropy at 298 K 1.2% (62), with nine in ten within about 6 and 4%, but one soft polar mode was 30% too low."}, "notes": ["The force constants are from frozen waves at 8 distinct wavevectors, on a superlattice that is at least 8 Å across.", "The band gap in r²SCAN+rVV10 is too small for Born charges, so the LO–TO splitting is left out near Γ, and the top of each band of modes may be too low. So may the highest frequency, and any gap between the bands may be too wide or not be real.", "On a superlattice under 10 Å across the displacements may be off by 5% or more, since it has few of the long waves on which they rest.", "The sums over the modes are given whether or not the crystal survives to each temperature, and leave out anharmonicity and thermal expansion.", "The sums also lack the part of the 4f electrons that are held in the core.", "An instability between the calculated wavevectors could be missed, as could a weak one to a uniform strain.", "The Debye temperature is that of a Debye spectrum with the same mean frequency, and can lie far from the usual one, which rests on the sound waves.", "The dispersion's lines are in the reciprocal axes of the conventional cell, and run from Γ up to the wave that doubles the primitive cell. A point with * is interpolated, which is least sure for the lowest branches, and can make a real mode imaginary. On a superlattice under 10 Å across, a low mode with * can be off by half or more, as one was in our test of HfVGe. Without the LO–TO splitting, its longitudinal modes may be too low at ζ = 0, and any interpolated point is less sure.", "Wavevectors q are in the reciprocal axes of the conventional cell.", "Our tests of these vibrations against measurement had no crystal with a partly filled 4f shell in the core.", "The remaining notes are on the crystal's structure and ground state.", "Nd is calculated as trivalent, with its 4f electrons held in the core, so their moment and levels are left out. Its PAW file is pslibrary's, regenerated with an added f projector that was set by agreement with VASP."], "caution": "Some of these results are doubtful; see the notes after them.", "structure": {"cell": {"a": 8.479, "b": 4.178, "c": 8.383, "beta": 90.11}, "sites": [["Nd", "4e", 0.2255, 0.2216, 0.3733], ["Se", "4e", 0.1318, 0.7434, 0.1252], ["Se", "4e", 0.498, 0.6826, 0.3822]], "relaxed_in": "r²SCAN+rVV10", "starting_structure": "a calculated one from the Materials Project"}, "values": {"has_imaginary_modes": false, "highest_frequency_cm-1": 208, "optical_frequencies_at_gamma_cm-1": [51, 66, 66, 72, 82, 84, 85, 90, 98, 110, 113, 115, 118, 127, 136, 137, 138, 142, 148, 151, 155, 156, 157, 160, 162, 163, 164, 176, 180, 180, 182, 208, 208], "frequencies_at_zone_boundary_cm-1": {"q = (1/2, 0, 0)": [41, 41, 43, 45, 52, 67, 80, 80, 82, 91, 93, 93, 96, 112, 112, 112, 119, 126, 139, 141, 145, 151, 153, 153, 160, 160, 161, 165, 176, 178, 179, 180, 188, 190, 208, 208], "q = (0, 0, 1/2)": [44, 44, 48, 48, 74, 74, 82, 82, 94, 94, 102, 102, 109, 109, 117, 117, 121, 121, 136, 136, 148, 148, 153, 153, 155, 155, 167, 167, 174, 174, 179, 179, 194, 194, 201, 201], "q = (1/2, 0, 1/2)": [51, 51, 60, 60, 69, 69, 78, 78, 100, 100, 104, 104, 107, 107, 112, 112, 120, 120, 125, 125, 145, 145, 151, 151, 167, 167, 170, 170, 175, 175, 180, 180, 192, 192, 202, 202], "q = (1/2, 1/2, 0)": [55, 55, 81, 81, 83, 83, 89, 89, 94, 94, 100, 100, 110, 110, 118, 118, 121, 121, 136, 136, 148, 148, 150, 150, 155, 155, 160, 160, 164, 164, 174, 174, 184, 184, 201, 201], "q = (0, 1/2, 0)": [61, 61, 76, 76, 87, 87, 89, 89, 94, 94, 104, 104, 108, 108, 118, 118, 128, 128, 130, 130, 138, 138, 151, 151, 155, 155, 161, 161, 166, 166, 174, 174, 185, 185, 202, 202], "q = (1/2, 1/2, 1/2)": [64, 64, 80, 80, 80, 80, 91, 91, 91, 91, 108, 108, 113, 113, 122, 122, 127, 127, 136, 136, 145, 145, 149, 149, 154, 154, 165, 165, 168, 168, 170, 170, 182, 182, 195, 195], "q = (0, 1/2, 1/2)": [69, 69, 76, 76, 83, 83, 90, 90, 94, 94, 108, 108, 115, 115, 120, 120, 128, 128, 130, 130, 140, 140, 149, 149, 154, 154, 163, 163, 167, 167, 178, 178, 181, 181, 196, 196]}, "dispersion_cm-1": {"(ζ, 0, 0)": {"ζ = 0": [0, 0, 0, 51, 66, 66, 72, 82, 84, 85, 90, 98, 110, 113, 115, 118, 127, 136, 137, 138, 142, 148, 151, 155, 156, 157, 160, 162, 163, 164, 176, 180, 180, 182, 208, 208], "ζ = 1/4*": [22, 22, 48, 51, 59, 59, 70, 80, 82, 89, 93, 97, 110, 112, 114, 117, 119, 128, 135, 141, 143, 149, 153, 154, 159, 159, 161, 164, 169, 177, 178, 179, 181, 186, 208, 208], "ζ = 1/2": [41, 41, 43, 45, 52, 67, 80, 80, 82, 91, 93, 93, 96, 112, 112, 112, 119, 126, 139, 141, 145, 151, 153, 153, 160, 160, 161, 165, 176, 178, 179, 180, 188, 190, 208, 208]}, "(0, ζ, 0)": {"ζ = 0": [0, 0, 0, 51, 66, 66, 72, 82, 84, 85, 90, 98, 110, 113, 115, 118, 127, 136, 137, 138, 142, 148, 151, 155, 156, 157, 160, 162, 163, 164, 176, 180, 180, 182, 208, 208], "ζ = 1/4*": [28, 43, 64, 65, 74, 78, 81, 84, 87, 97, 98, 106, 108, 113, 118, 119, 123, 126, 131, 132, 139, 147, 150, 152, 156, 159, 163, 164, 167, 167, 175, 181, 182, 182, 199, 202], "ζ = 1/2": [61, 61, 76, 76, 87, 87, 89, 89, 94, 94, 104, 104, 108, 108, 118, 118, 128, 128, 130, 130, 138, 138, 151, 151, 155, 155, 161, 161, 166, 166, 174, 174, 185, 185, 202, 202]}, "(0, 0, ζ)": {"ζ = 0": [0, 0, 0, 51, 66, 66, 72, 82, 84, 85, 90, 98, 110, 113, 115, 118, 127, 136, 137, 138, 142, 148, 151, 155, 156, 157, 160, 162, 163, 164, 176, 180, 180, 182, 208, 208], "ζ = 1/4*": [22, 29, 39, 56, 64, 70, 80, 83, 88, 93, 96, 101, 106, 113, 114, 122, 122, 128, 135, 137, 145, 151, 152, 154, 155, 157, 163, 163, 169, 171, 176, 179, 183, 190, 205, 207], "ζ = 1/2": [44, 44, 48, 48, 74, 74, 82, 82, 94, 94, 102, 102, 109, 109, 117, 117, 121, 121, 136, 136, 148, 148, 153, 153, 155, 155, 167, 167, 174, 174, 179, 179, 194, 194, 201, 201]}}, "density_of_states": {"bin_width_cm-1": 20, "percent_of_modes": [0, 1, 5, 9, 13, 14, 13, 15, 17, 9, 3]}, "mean_frequency_cm-1": 128, "mean_frequency_by_element_cm-1": {"Nd": 106, "Se": 139}, "debye_temperature_of_the_mean_frequency_K": 246, "widest_gap_cm-1": 0, "zero_point_energy_meV_per_atom": 23.8, "vibrational_free_energy_meV_per_atom": {"50 K": 23, "100 K": 18, "200 K": -6, "298 K": -41, "600 K": -194, "1000 K": -455}, "vibrational_entropy_J_per_K_mol_atoms": {"50 K": 4.9, "100 K": 15.0, "200 K": 29.7, "298 K": 39.2, "600 K": 56.3, "1000 K": 69.0}, "isochoric_heat_capacity_J_per_K_mol_atoms": {"50 K": 9.9, "100 K": 18.7, "200 K": 23.1, "298 K": 24.1, "600 K": 24.7, "1000 K": 24.9}, "isochoric_specific_heat_at_298_K_J_per_g_K": 0.239, "mean_on_site_force_constant_N_per_m": {"Nd": 109, "Se": 98}, "rms_displacement_along_one_axis_at_298_K_Å": {"Nd": 0.088, "Se": 0.092}, "rms_displacement_along_one_axis_at_0_K_Å": {"Nd": 0.036, "Se": 0.042}, "rms_displacement_by_axis_at_298_K_Å": {"Nd": {"a": 0.092, "b": 0.084, "c": 0.089}, "Se": {"a": 0.089, "b": 0.095, "c": 0.094}}}, "ground_state": {"method": "r²SCAN+rVV10", "program": "our DFT code", "energy_above_hull_meV_per_atom": 0, "magnetic_order_without_4f_moments": "none"}, "notes_on_the_results": {"notes": ["With so small a gap the electrons are smeared by 0.15 eV, as a metal's are, which can put some of them across it.", "The zone's boundary is listed only where a wave doubles the cell. The softest mode there has 52% of its kinetic energy on Se and 48% on Nd, and moves the atoms mostly along c. Se moves furthest.", "The spectrum has no gap wider than 6 cm⁻¹.", "The remaining notes are on the crystal's structure and ground state.", "Learned potentials relaxed some other structures of this formula and put them higher, and DFT didn't calculate them, so one may still be lower.", "In r²SCAN+rVV10, a gap as narrow as this crystal's is often half the real one, or less."]}, "run_times": {"this_property": ["Our DFT code, r²SCAN+rVV10 single point, 82 runs: from 32 s (12 atoms, 256 k-points) to 5.4 min (24 atoms, 128 k-points) on 16 vCPUs, summing to 3.5 h.", "phonopy, phonon spectrum and thermal properties from given force constants (12 atoms): 2 s on 4 vCPUs (AMD EPYC).", "phonopy, phonon density of states from given force constants (12 atoms): 1 s on 4 vCPUs (AMD EPYC).", "phonopy, phonon dispersion from given force constants (12 atoms): 2 s on 4 vCPUs (AMD EPYC).", "Together these used 56 vCPU-hours."]}}